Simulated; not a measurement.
{"formula": "ZnSc6S4", "space_group": "Cmcm", "property": "electric field gradients and quadrupole couplings", "method": {"name": "r²SCAN", "program": "dft", "known_error": "In our tests on 74 crystals, 83 quadrupole couplings of various elements lay typically 10% from the measured ones, and within 25% four times in five, though small ones can be far off."}, "notes": ["The gradients are for atoms at rest. Vzz is the tensor's principal value of largest size. A coupling is the size of eQVzz/h, for the isotope's tabulated quadrupole moment Q (Stone, IAEA, INDC(NDS)-0833, 2021). A site's number counts its element's sites in the structure's order."], "caution": "Some of these results are doubtful; see the notes after them.", "structure": {"cell": {"a": 3.66, "b": 12.106, "c": 18.699}, "sites": [["Zn", "4c", 0, 0.1651, 0.25], ["Sc", "4a", 0, 0, 0], ["Sc", "4c", 0, 0.8392, 0.25], ["Sc", "8f", 0, 0.2735, 0.0872], ["Sc", "8f", 0, 0.4543, 0.6634], ["S", "8f", 0, 0.0892, 0.6234], ["S", "8f", 0, 0.3612, 0.5407]], "relaxed_in": "r²SCAN", "starting_structure": "a calculated one from the Alexandria database"}, "values": {"sites": {"Zn": {"Vzz_1e21_V_per_m2": -1.69, "asymmetry": 0.9, "isotope": "67Zn", "quadrupole_coupling_size_MHz": 4.99, "highest_NQR_line_MHz": 1.34}, "Sc1": {"Vzz_1e21_V_per_m2": -1.37, "asymmetry": 0.02, "Vzz_axis": "towards a neighbouring S", "isotope": "45Sc", "quadrupole_coupling_size_MHz": 7.29, "highest_NQR_line_MHz": 1.56}, "Sc2": {"Vzz_1e21_V_per_m2": 0.83, "asymmetry": 0.45, "Vzz_axis": "along b", "isotope": "45Sc", "quadrupole_coupling_size_MHz": 4.41, "highest_NQR_line_MHz": 0.925}, "Sc3": {"Vzz_1e21_V_per_m2": 0.29, "asymmetry": 0.54, "Vzz_axis": "towards a neighbouring S", "isotope": "45Sc", "quadrupole_coupling_size_MHz": 1.55, "highest_NQR_line_MHz": 0.323}, "Sc4": {"Vzz_1e21_V_per_m2": -1.59, "asymmetry": 0.1, "Vzz_axis": "at 45° to its shortest bond (to S)", "isotope": "45Sc", "quadrupole_coupling_size_MHz": 8.47, "highest_NQR_line_MHz": 1.81}, "S1": {"Vzz_1e21_V_per_m2": -0.77, "asymmetry": 0.37, "isotope": "33S", "quadrupole_coupling_size_MHz": 1.3, "highest_NQR_line_MHz": 0.663}, "S2": {"Vzz_1e21_V_per_m2": -0.56, "asymmetry": 0.02, "isotope": "33S", "quadrupole_coupling_size_MHz": 0.934, "highest_NQR_line_MHz": 0.467}}}, "ground_state": {"method": "r²SCAN", "program": "dft", "energy_above_hull_meV_per_atom": 0, "magnetic_order": "none"}, "notes_on_the_results": {"notes": ["At Sc3, a coarser mesh of k-points changes the gradient by 12%.", "At Zn, S1 and S2, a coarser mesh of k-points may change the gradient by up to a quarter, or by 0.04 × 10²¹ V/m² where it is small.", "Where the asymmetry is near 1, Vzz's sign and axis say little."]}, "run_times": {"this_property": ["r²SCAN single point with electric field gradients, 2 runs (22 atoms): 18 s (216 k-points) and 32 s (540 k-points) on 16 vCPUs (AMD EPYC)."]}}